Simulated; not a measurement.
{"formula": "Co4Ir3", "space_group": "P-1", "property": "electric field gradients and quadrupole couplings", "method": {"name": "r²SCAN", "program": "dft", "known_error": "These runs use the DFT code's usual PAW data, as the ground state did."}, "notes": ["The gradients are for atoms at rest. Vzz is the tensor's principal value of largest size. A coupling is the size of eQVzz/h, for the isotope's tabulated quadrupole moment Q (Stone, IAEA, INDC(NDS)-0833, 2021). A site's number counts its element's sites in the structure's order.", "Spin–orbit coupling is left out, which can move the gradients at and beside Ir. In our tests it moved some heavy elements' by next to nothing, and Bi's in Bi₂Se₃ by over half.", "The gradients are those of the magnetic state, whose order, uneven filling of the orbitals or slight distortion can give a site a gradient or an asymmetry that the structure's symmetry forbids. Where it makes a site's atoms differ, the largest is given. An NQR line leaves out the hyperfine field of that order, which would split it.", "The remaining notes are on the crystal's structure and ground state.", "r²SCAN puts the magnetic metals Cr, Fe and Co too low in energy beside many of their compounds, so one that has been made can seem unstable, most of all where that element is among its competing phases.", "The magnetic orders were compared without spin–orbit coupling, which is strong on Ir, and can change which is lowest.", "r²SCAN can give a metal moments that are too large, or that the real one lacks, and can choose the wrong order."], "caution": "Some of these results are doubtful; see the notes after them.", "values": {"sites": {"Co1": {"Vzz_1e21_V_per_m2": -0.32, "asymmetry": 0.45, "isotope": "59Co", "quadrupole_coupling_size_MHz": 3.2, "highest_NQR_line_MHz": 0.672}, "Co2": {"Vzz_1e21_V_per_m2": 1.47, "asymmetry": 0.77, "isotope": "59Co", "quadrupole_coupling_size_MHz": 15.0, "highest_NQR_line_MHz": 3.0}, "Co3": {"Vzz_1e21_V_per_m2": 1.4, "asymmetry": 0.57, "isotope": "59Co", "quadrupole_coupling_size_MHz": 14.2, "highest_NQR_line_MHz": 2.94}, "Co4": {"Vzz_1e21_V_per_m2": 1.13, "asymmetry": 0.13, "isotope": "59Co", "quadrupole_coupling_size_MHz": 11.5, "highest_NQR_line_MHz": 2.46}, "Co5": {"Vzz_1e21_V_per_m2": 1.3, "asymmetry": 0.61, "isotope": "59Co", "quadrupole_coupling_size_MHz": 13.2, "highest_NQR_line_MHz": 2.72}, "Ir1": {"Vzz_1e21_V_per_m2": -6.21, "asymmetry": 0.82, "Vzz_axis": "towards a neighbouring Ir", "isotope": "191Ir", "quadrupole_coupling_size_MHz": 123, "highest_NQR_line_MHz": 67.9}, "Ir2": {"Vzz_1e21_V_per_m2": -4.15, "asymmetry": 0.8, "Vzz_axis": "towards a neighbouring Ir", "isotope": "191Ir", "quadrupole_coupling_size_MHz": 81.8, "highest_NQR_line_MHz": 45.1}, "Ir3": {"Vzz_1e21_V_per_m2": 6.11, "asymmetry": 0.68, "Vzz_axis": "at 46° to its shortest bond (to Co)", "isotope": "191Ir", "quadrupole_coupling_size_MHz": 121, "highest_NQR_line_MHz": 64.8}}}, "structure": {"cell": {"a": 5.213, "b": 5.919, "c": 6.416, "alpha": 111.63, "beta": 91.58, "gamma": 103.18}, "sites": [["Co", "1a", 0, 0, 0], ["Co", "1d", 0.5, 0, 0], ["Co", "2i", 0.0724, 0.2824, 0.4253], ["Co", "2i", 0.2138, 0.8597, 0.2828], ["Co", "2i", 0.3542, 0.4228, 0.143], ["Ir", "2i", 0.1406, 0.5817, 0.8598], ["Ir", "2i", 0.2793, 0.1438, 0.722], ["Ir", "2i", 0.429, 0.7168, 0.5702]], "relaxed_in": "r²SCAN", "starting_structure": "a calculated one from the Alexandria database"}, "ground_state": {"method": "r²SCAN", "program": "dft", "energy_above_hull_meV_per_atom": 78, "magnetic_order": "ferromagnetic"}, "notes_on_the_results": {"notes": ["At Ir2, a coarser mesh of k-points changes the gradient by 6%.", "By Löwdin's projections in the DFT code, Ir1's d orbitals hold 8.09 electrons, and dxy + dx²−y² − (dxz + dyz)/2 − dz² is +0.09, with z along the axis of Vzz; Ir2's d orbitals hold 8.09 electrons, and dxy + dx²−y² − (dxz + dyz)/2 − dz² is +0.08, with z along the axis of Vzz; Ir3's d orbitals hold 8.05 electrons, and dxy + dx²−y² − (dxz + dyz)/2 − dz² is −0.12, with z along the axis of Vzz. These counts move charge from anions to cations, so they compare only between sites with like neighbours, and to about 0.03 electron. A positive imbalance makes Vzz more positive, but uneven p orbitals, which aren't counted, often outweigh it.", "The gradient at Ir1, Ir2 and Ir3 is less sure than the known error says.", "At Co1, Co2, Co3, Co4 and Co5, a coarser mesh of k-points may change the gradient by up to a quarter, or by 0.04 × 10²¹ V/m² where it is small.", "Where the asymmetry is near 1, Vzz's sign and axis say little."]}, "run_times": {"this_property": ["r²SCAN single point with electric field gradients (14 atoms, 1,080 k-points, spin-polarised): 4.5 min on 16 vCPUs (Intel Xeon).", "r²SCAN single point with electric field gradients on a coarser k-mesh as a check (14 atoms, 539 k-points, spin-polarised): 2.9 min on 16 vCPUs (Intel Xeon).", "r²SCAN single point (14 atoms, 576 k-points, spin-polarised): 4.7 min on 16 vCPUs (AMD EPYC).", "Together these used 3.2 vCPU-hours."]}}